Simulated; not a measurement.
{"formula": "AgCuInGaTe4", "space_group": "I-4", "property": "point defect", "of": {"defect": "Mg on Ga's site"}, "method": {"name": "HSE06 supercell at one k-point, with the atoms held where r²SCAN+rVV10 left them after a search in PBEsol, and corrected for its size", "program": "VASP 6.6.1, with our DFT code for the band gap and the permittivities, and pydefect 0.10.1 for the correction", "known_error": "Only two deep acceptors' levels were checked, which were 0.06 and 0.13 eV deeper than measured."}, "notes": ["Charges from +1 to −1 were calculated, in a supercell of 48 atoms whose images lie 11.6 Å apart. There, at one mean-value k-point, away from Γ, VASP relaxed eight defect structures with PBEsol, and then, with r²SCAN+rVV10, the best at each charge that the defect held. A relaxation stops, often at its first step in the second functional, once it is predicted to gain under 4 meV more in the first or 8 meV in the second, and that gain is counted. One that runs out of steps may have up to 50 meV left. The size correction (after Kumagai and Oba) uses a static permittivity of 12.8 to 13.4 by axis.", "Only the nearest neighbours are listed, so longer bonds may be left out.", "A shallow level's depth isn't the hybrid's own, since the model takes its mass and permittivity from the study in r²SCAN.", "The remaining notes are on the crystal's structure and ground state.", "r²SCAN+rVV10 puts Cu's and Ag's filled d levels too high, so such a compound's gap is typically 0.6 to 1.1 eV too narrow, and can close.", "With spin–orbit coupling a gap in r²SCAN+rVV10 is usually too narrow, so it needn't be nearer the real one than the gap without."], "caution": "Some of these results are doubtful; see the notes after them.", "values": {"host_band_gap_eV": 1.1, "stable_charges": [0, -1], "transition_levels": [{"charges": "0/-1", "above_valence_band_eV": 0.03, "below_conduction_band_eV": 1.08, "kind": "shallow acceptor"}]}, "structure": {"cell": {"a": 6.256, "c": 12.25}, "sites": [["Ag", "2a", 0, 0, 0], ["Cu", "2c", 0, 0.5, 0.25], ["In", "2d", 0, 0.5, 0.75], ["Ga", "2b", 0, 0, 0.5], ["Te", "8g", 0.2241, 0.2581, 0.3744]], "relaxed_in": "r²SCAN+rVV10", "starting_structure": "a calculated one from the Materials Project"}, "ground_state": {"method": "r²SCAN+rVV10", "program": "our DFT code", "energy_above_hull_meV_per_atom": 5, "magnetic_order": "none"}, "notes_on_the_results": {"notes": ["VASP then ran HSE06 on two of the defect's structures and on the perfect cell, with the atoms held. Those are the states that were stable in r²SCAN or might become so, and the hybrid hasn't tested any other charge. The valence-band top is the perfect cell's highest level, moved by r²SCAN's step from its k-point to the true top, and the gap of 1.1 eV is HSE06's by our DFT code. These values leave out spin–orbit coupling, which narrows the ground state's gap by 0.18 eV.", "As the Fermi level rises through the gap, the defect's charge goes from 0 to −1. (0/−1) is shallow: no deeper state of its hole was found, and a hydrogen-like model with a calculated band mass of 0.31 free-electron masses binds it by roughly 0.025 eV. No positive state was found to be stable in the gap.", "Counting from the valence-band top, the study from r²SCAN+rVV10's energies, in the same gap, has (0/−1) shallow, about 0.025 eV from the valence-band top by a hydrogen-like model.", "At a charge of −1, it has 4 Te at 2.73 Å, where Ga had 4 Te at 2.63 Å.", "In HSE06 some of the charge is in a band at a charge of 0, so that state is left out.", "These further numbers aren't settled. A state at a charge of 0 isn't counted, since some of the charge is in a band. If it is counted, then by HSE06's own states, at 0 and −1, (0/−1) lies 0.07 eV above the valence-band top. The energy of so spread a hole depends on the cell. At its one k-point, the perfect crystal's highest filled level lies 0.19 eV below the valence-band top, and the hole gains up to 0.09 eV by exchange with itself."]}, "run_times": {"this_property": ["Our DFT code, r²SCAN single point, 2 runs (8 atoms): 13 s (36 k-points) and 27 s (144 k-points) on 4 vCPUs (Intel Xeon Platinum 8488C).", "Our DFT code, r²SCAN single point with band energies, 3 runs (8 atoms): from 14 s (5×5×5 k-mesh, bands at 3 k-points) to 46 s (75 k-points, bands at 4 k-points) on 4 vCPUs, summing to 1.7 min.", "Our DFT code, HSE06 single point with band energies (8 atoms, 75 k-points, bands at 1 k-point): 69 s on 16 vCPUs (Intel Xeon).", "Our DFT code, r²SCAN DFPT Γ-point phonons, permittivity and Born charges with their ground state (8 atoms, 144 k-points, further k-points of its own for the field's response): 2.8 min on 16 vCPUs (Intel Xeon).", "pydefect, finite-size charge corrections, 8 runs: 2 to 3 s each on 4 vCPUs, summing to 21 s.", "Its runs, timed or not, include those on the perfect crystal, and the semilocal search for the defect's structures."]}}